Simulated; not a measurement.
{"formula": "Ba8Ag2Au", "space_group": "C2/m", "property": "electric field gradients and quadrupole couplings", "method": {"name": "r²SCAN", "program": "dft", "known_error": "These runs use the DFT code's usual PAW data, as the ground state did."}, "notes": ["The gradients are for atoms at rest. Vzz is the tensor's principal value of largest size. A coupling is the size of eQVzz/h, for the isotope's tabulated quadrupole moment Q (Stone, IAEA, INDC(NDS)-0833, 2021). A site's number counts its element's sites in the structure's order.", "Spin–orbit coupling is left out, which can move the gradients at and beside Au. In our tests it moved some heavy elements' by next to nothing, and Bi's in Bi₂Se₃ by over half.", "The gradients are those of the magnetic state, whose order, uneven filling of the orbitals or slight distortion can give a site a gradient or an asymmetry that the structure's symmetry forbids. Where it makes a site's atoms differ, the largest is given. An NQR line leaves out the hyperfine field of that order, which would split it.", "The remaining notes are on the crystal's structure and ground state.", "r²SCAN can give a metal moments that are too large, or that the real one lacks, and can choose the wrong order."], "caution": "Some of these results are doubtful; see the notes after them.", "values": {"sites": {"Ba1": {"Vzz_1e21_V_per_m2": -8.55, "asymmetry": 0.06, "isotope": "137Ba", "quadrupole_coupling_size_MHz": 48.8, "highest_NQR_line_MHz": 24.4}, "Ba2": {"Vzz_1e21_V_per_m2": -4.17, "asymmetry": 0.54, "isotope": "137Ba", "quadrupole_coupling_size_MHz": 23.8, "highest_NQR_line_MHz": 12.5}, "Ba3": {"Vzz_1e21_V_per_m2": 4.66, "asymmetry": 0.82, "isotope": "137Ba", "quadrupole_coupling_size_MHz": 26.6, "highest_NQR_line_MHz": 14.7}, "Ag": {"Vzz_1e21_V_per_m2": -3.79, "asymmetry": 0.83}, "Au": {"Vzz_1e21_V_per_m2": -11.7, "asymmetry": 0.89, "Vzz_axis": "along b", "isotope": "197Au", "quadrupole_coupling_size_MHz": 155, "highest_NQR_line_MHz": 87.4}}}, "structure": {"cell": {"a": 14.754, "b": 10.092, "c": 8.113, "beta": 108.33}, "sites": [["Ba", "4i", 0.126, 0, 0.7376], ["Ba", "4i", 0.4219, 0, 0.2343], ["Ba", "8j", 0.1491, 0.2131, 0.2414], ["Ag", "4i", 0.3077, 0, 0.5362], ["Au", "2a", 0, 0, 0]], "relaxed_in": "r²SCAN", "starting_structure": "a calculated one from the Alexandria database"}, "ground_state": {"method": "r²SCAN", "program": "dft", "energy_above_hull_meV_per_atom": null, "magnetic_order": "ferromagnetic", "kind_of_order_is_decided_in_this_method": false}, "notes_on_the_results": {"notes": ["The gradient at Au is less sure than the known error says. Those of linear gold(I) were 11 to 38% too small, and those of square-planar gold(III) up to 1.9 mm/s off, most of all where the measured one is near zero.", "At Ba1, Ba2, Ba3 and Ag, a coarser mesh of k-points may change the gradient by up to a quarter, or by 0.04 × 10²¹ V/m² where it is small.", "Where the asymmetry is near 1, Vzz's sign and axis say little.", "The remaining notes are on the crystal's structure and ground state.", "The magnetic order is undecided, since the lowest states are too close to rank with confidence.", "We don't give the energy above the hull, which is in doubt."]}, "run_times": {"this_property": ["r²SCAN single point with electric field gradients (11 atoms, 392 k-points, spin-polarised): 3.7 min on 16 vCPUs (Intel Xeon).", "r²SCAN single point with electric field gradients on a coarser k-mesh as a check (11 atoms, 175 k-points, spin-polarised): 2.7 min on 16 vCPUs (Intel Xeon).", "Together these used 1.7 vCPU-hours."]}}